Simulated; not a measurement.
{"formula": "ScInO3", "space_group": "R-3", "property": "Seebeck coefficient against doping and temperature", "of": {"carriers": "holes"}, "method": {"name": "Boltzmann equation at a constant relaxation time, on HSE06's bands with spin–orbit coupling, as our own script fitted them to its levels and r²SCAN's", "program": "The DFT code and BoltzTraP2 26.3.1", "known_error": "In our only tests with gaps over 1 eV in r²SCAN, on three oxides and TiCoSb, whose gaps reach 2.2 eV, it fell short of all 14 measured coefficients, typically by a third."}, "notes": ["BoltzTraP2 interpolated the bands from 288 k-points that symmetry leaves distinct, and misses further points near the edges by about 3 meV.", "Each mass is that of one parabolic band with as many holes and the same conductivity or Seebeck coefficient.", "The values without an axis are for grains of all orientations side by side.", "While one sign of carrier conducts, the coefficient depends on how the relaxation time changes with energy, and not on its length. The second set of values has scattering in proportion to the density of states, which in doped crystals missed measurements by more, nearly always falling short, and sometimes had the wrong sign.", "Doping only moves the Fermi level in the static crystal's bands, which is crude at 10²¹ per cm³. Phonon drag and polarons are left out, and whether the crystal can be so doped or so heated isn't calculated.", "The remaining notes are on the crystal's structure and ground state.", "The gap in r²SCAN is typically 20 to 30% too narrow, by our tests."], "caution": "Some of these results are doubtful; see the notes after them.", "values": {"net_doping_per_cm3": [1e+18, 1e+19, 1e+20, 1e+21], "seebeck_coefficient_microvolt_per_K": {"300 K": [778, 579, 382, 195], "600 K": [849, 651, 453, 256], "900 K": [883, 685, 486, 288]}, "seebeck_coefficient_with_scattering_by_density_of_states_microvolt_per_K": {"300 K": [702, 503, 308, 134], "600 K": [809, 611, 413, 222], "900 K": [862, 664, 466, 270]}, "seebeck_coefficient_by_axis_microvolt_per_K": {"a": {"300 K": [778, 580, 383, 196], "600 K": [851, 653, 455, 258], "900 K": [884, 686, 487, 289]}, "c": {"300 K": [777, 579, 382, 193], "600 K": [846, 647, 449, 252], "900 K": [881, 682, 484, 286]}}, "conductivity_over_relaxation_time_1e18_per_ohm_m_s": {"300 K": [0.012, 0.12, 1.2, 11], "600 K": [0.0089, 0.089, 0.88, 8.5], "900 K": [0.007, 0.07, 0.7, 6.8]}, "conductivity_over_relaxation_time_by_axis_1e18_per_ohm_m_s": {"a": {"300 K": [0.012, 0.12, 1.2, 11], "600 K": [0.0088, 0.088, 0.87, 8.4], "900 K": [0.007, 0.07, 0.7, 6.8]}, "c": {"300 K": [0.013, 0.13, 1.2, 12], "600 K": [0.009, 0.09, 0.9, 8.6], "900 K": [0.007, 0.07, 0.7, 6.8]}}, "fermi_level_below_the_valence_band_top_eV": {"300 K": [-0.17, -0.11, -0.05, 0.02], "600 K": [-0.4, -0.28, -0.16, -0.04], "900 K": [-0.65, -0.47, -0.29, -0.11]}, "conductivity_mass_in_electron_masses": {"300 K": [2.3, 2.3, 2.3, 2.5], "600 K": [3.2, 3.2, 3.2, 3.3], "900 K": [4.0, 4.0, 4.0, 4.1]}, "seebeck_mass_in_electron_masses": {"300 K": [9.0, 9.0, 9.1, 9.2], "600 K": [7.9, 7.9, 7.9, 7.7], "900 K": [6.8, 6.8, 6.8, 6.7]}, "highest_power_factor_over_relaxation_time_1e10_W_per_m_K2_s": {"300 K": 43, "600 K": 55, "900 K": 56}, "doping_at_that_power_factor_per_cm3": {"300 K": 1e+21, "600 K": 1e+21, "900 K": 1e+21}, "seebeck_coefficient_at_that_power_factor_microvolt_per_K": {"300 K": 195, "600 K": 256, "900 K": 288}, "gap_of_these_bands_eV": 4.88}, "structure": {"cell": {"a": 5.418, "c": 14.408}, "sites": [["Sc", "6c", 0, 0, 0.1455], ["In", "6c", 0, 0, 0.3579], ["O", "18f", 0.0082, 0.3029, 0.7519]], "relaxed_in": "r²SCAN", "starting_structure": "a calculated one from the Open Quantum Materials Database"}, "ground_state": {"method": "r²SCAN", "program": "dft", "energy_above_hull_meV_per_atom": 37, "magnetic_order": "none"}, "notes_on_the_results": {"notes": ["The bands are r²SCAN's, corrected by a fit to HSE06's own levels at 54 k-points. Near the edges the fit misses a point that is left out of it by about 3 meV, on average.", "The bands have a gap of 4.88 eV, against a gap of 3.91 eV in r²SCAN with spin–orbit coupling.", "Within 0.3 eV of their top, the valence bands have maxima at a point near k = (0.5, −0.38, 0.13) (6 valleys), at a point near k = (0, 0, 0.75) (2 valleys, 0.09 eV lower), at a point near k = (0.13, 0.14, 0.2) (6 valleys, 0.09 eV lower) and at a point near k = (0.06, −0.05, 0.07) (one valley, 0.25 eV lower). Here k is in the reciprocal axes of the conventional cell. Valleys with a barrier of under 15 meV between them count as one.", "The highest power factor is sought among the dopings of 10¹⁷ to 10²¹ per cm³ that give the coefficient the carriers' own sign, and leave the Fermi level within 0.5 eV of the gap. At 300, 600 and 900 K it is still rising at one of those limits."]}, "run_times": {"this_property": ["r²SCAN+SOC single point with band energies, 6 runs (10 atoms, 98 k-points): from 6 s (bands at 6 k-points) to 15 s (bands at 121 k-points) on 16 vCPUs (AMD EPYC), summing to 61 s.", "Gaussian-process model of a hybrid's correction to the bands, 3 runs: 2 to 4 s each on 4 vCPUs (AMD EPYC), summing to 8 s.", "HSE06+SOC single point with band energies, 2 runs (10 atoms, 3×3×3 k-mesh, light settings): 50 s (bands at 20 k-points) and 79 s (bands at 28 k-points) on 16 vCPUs (AMD EPYC).", "BoltzTraP2, band interpolation and Boltzmann transport (10 atoms, 9 bands, 288 irreducible k-points): 8 s on 4 vCPUs (AMD EPYC).", "BoltzTraP2, band interpolation and search for valleys (10 atoms, 9 bands, 288 irreducible k-points): 4 s on 4 vCPUs (AMD EPYC).", "Together these used 52 vCPU-minutes."]}}